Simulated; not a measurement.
{"formula": "V2FeNi9", "space_group": "P4/mmm", "property": "Bader charges", "method": {"name": "r²SCAN, with Bader's analysis of the density", "program": "our DFT code", "known_error": "In our tests on over 100 crystals, our DFT code's and VASP's mean charges of an element differed by 0.01 e in the median, and by about 0.3 e at most, in perchlorates, where our DFT code's match a calculation with all the electrons."}, "notes": ["Sites are numbered by element in the order of the structure's list, and are given only where an element's atoms differ by 0.05 e or more.", "A Bader charge is not an oxidation state: in a salt it's usually smaller, and in an alloy it also counts how the atoms share the space.", "Our own script averages the atoms' charges, and gives any maximum of the density on a bond between two like atoms of a non-metal or metalloid to those atoms.", "Electrons between the atoms, as in an electride, count as an atom's unless the density has a maximum there.", "The remaining notes are on the crystal's structure and ground state.", "r²SCAN puts the magnetic metals Cr, Fe and Co too low in energy beside many of their compounds, so one that has been made can seem unstable, most of all where that element is among its competing phases.", "r²SCAN can give a metal moments that are too large, or that the real one lacks, and can choose the wrong order."], "caution": "The crystal's structure or ground state is in some doubt; see the notes after the results.", "values": {"mean_charges_e": {"V": 1.15, "Fe": 0.55, "Ni": -0.32}, "charges_of_unlike_sites_e": {"Ni1": -0.18, "Ni2": -0.37, "Ni3": -0.38, "Ni4": -0.29}, "mean_basin_volumes_Å3": {"V": 9.1, "Fe": 10.2, "Ni": 11.4}}, "structure": {"cell": {"a": 3.511, "c": 10.605}, "sites": [["V", "2g", 0, 0, 0.3296], ["Fe", "1a", 0, 0, 0], ["Ni", "1c", 0.5, 0.5, 0], ["Ni", "2e", 0, 0.5, 0.5], ["Ni", "2h", 0.5, 0.5, 0.3349], ["Ni", "4i", 0, 0.5, 0.1678]], "relaxed_in": "r²SCAN", "starting_structure": "a calculated one from the Alexandria database"}, "ground_state": {"method": "r²SCAN", "program": "our DFT code", "energy_above_hull_meV_per_atom": 44, "magnetic_order": "ferromagnetic", "kind_of_order_is_decided_in_this_method": false}, "notes_on_the_results": {"notes": ["The remaining notes are on the crystal's structure and ground state.", "The magnetic order is undecided, since the lowest states are too close to rank with confidence."]}, "run_times": {"this_property": ["Our DFT code, r²SCAN single point with Bader charges (12 atoms, 784 k-points, spin-polarised): 57 s on 16 vCPUs (AMD EPYC)."]}}